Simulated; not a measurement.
{"formula": "MnNi2Cu", "space_group": "P4/mmm", "property": "magnetocrystalline anisotropy and orbital moments", "method": {"name": "r²SCAN with spin–orbit coupling, in the projected form, by second variation, summed by tetrahedra", "program": "dft", "known_error": "On 20 ferromagnetic metals in our tests, given their measured structures and orders, it had the measured easy direction for 16 and the anisotropy constant within a factor of two for 10, but another order can reverse its sign. r²SCAN has no unique form for spins that can tilt. On 60 random magnets with small cells, in the DFT code but with smearing, older PAW data and coarser k-meshes, the spin–orbit part in its multicollinear form, which we trust less, differed from the projected form's by a median of 21%, and had the other sign for 6. In the projected form, second variation came within 10% of self-consistent runs for 56 of the 58 of those that had both."}, "notes": ["These values belong to the calculated collinear order, which may well not be the real one, and another order would have others.", "The anisotropy is for 0 K, and includes the dipolar energy. We haven't tested the orbital moments against measurements.", "The remaining notes are on the crystal's structure and ground state.", "r²SCAN can give a metal moments that are too large, or that the real one lacks, and can choose the wrong order."], "caution": "The crystal's structure or ground state is in some doubt; see the notes after the results.", "structure": {"cell": {"a": 2.899, "c": 5.495}, "sites": [["Mn", "1a", 0, 0, 0], ["Ni", "2h", 0.5, 0.5, 0.2567], ["Cu", "1b", 0, 0, 0.5]], "relaxed_in": "r²SCAN", "starting_structure": "a calculated one from the Alexandria database"}, "values": {"anisotropy_constant_MJ_per_m3": -0.8, "anisotropy_energy_meV_per_magnetic_atom": -0.077, "easy_plane_at_right_angles_to": "c", "direction_is_clear_of_the_k_point_error": true, "field_that_turns_it_out_of_the_plane_T": 1.6, "spin_magnetisation_T": 1.24, "orbital_moments_μB": {"spins along c": {"Mn": 0.016, "Ni": 0.043, "Cu": 0.004}, "spins along a": {"Mn": 0.013, "Ni": 0.041, "Cu": 0.002}}}, "ground_state": {"method": "r²SCAN", "program": "dft", "energy_above_hull_meV_per_atom": 68, "magnetic_order": "ferromagnetic"}, "notes_on_the_results": {"notes": ["Spin–orbit coupling is added to the collinear state by second variation. In r²SCAN the spin moments within atomic spheres are Mn 3.59, Ni 0.74, Cu −0.05 μB. The magnetic atoms are taken to be those of Mn and Ni.", "The spins lie in the plane at right angles to c. Along c they cost 0.077 meV per magnetic atom more, so K = −0.80 MJ/m³, to within about 0.02 from the k-points and how they are summed.", "In meV per magnetic atom, the energy along a less that along c is made of −0.041 from spin–orbit coupling in second variation with smearing, −0.002 from removing the smearing and −0.034 from the dipolar fields between the atoms (without a sample's shape). Half the change in each element's spin–orbit energy is Mn −0.012, Ni −0.016, Cu −0.012. That splits what two elements cause together equally between them, and would add up to the first part if second order were exact.", "Orbital moments are means over a site's atoms, projected on orthogonalised (Löwdin) atomic orbitals, in second variation, and positive where parallel to the atom's spin.", "It counts as an easy plane, so no magnetic hardness is given.", "The dipolar part is summed over the spin density of the run without spin–orbit coupling. It leaves out each atom's field on itself, taking an atom to be all the points that lie nearest to it.", "In its projected form, r²SCAN sees the spin density only along the direction that is being tested, so a tilt of the spins away from that direction has no exchange field.", "The finest k-mesh has 8,000 points. The directions' energies are summed on it by tetrahedra, which have no smearing but converge more slowly with the k-mesh. The density, the spin and orbital moments and the elements' shares have a Gaussian smearing of 0.1 eV. The PAW data and the cutoff, of 528 eV, are the defaults of the DFT code.", "The remaining notes are on the crystal's structure and ground state.", "The crystal's relaxation moved far from the starting structure.", "The crystal's relaxation began in space group Pmmm with 4 atoms in the primitive cell, and ended within 0.03 Å of the higher symmetry of space group P4/mmm.", "Another structure of this formula, one from Alexandria in space group P4/mmm too but with its atoms arranged differently, lies 27 meV per atom below the crystal."]}, "run_times": {"this_property": ["r²SCAN single point (4 atoms, 1,000 k-points, spin-polarised): 19 s on 4 vCPUs (Intel Xeon).", "NumPy and SciPy, dipolar sum over the spin density: 1 s on 4 vCPUs (Intel Xeon).", "r²SCAN single point with force-theorem magnetic anisotropy, continued from the converged state (4 atoms, 1,000 k-points, 8,000-point k-mesh for the non-self-consistent bands, spin-polarised): 2.5 min on 4 vCPUs (Intel Xeon).", "Together these used 11 vCPU-minutes."]}}